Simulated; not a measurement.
{"formula": "Tl3NbS4", "space_group": "I-43m", "property": "relaxed structure and formation energy", "method": {"name": "r²SCAN+rVV10", "program": "our DFT code", "known_error": "On compounds with a large volume per atom in our tests, it missed measured formation enthalpies by 0.06 eV per atom and volumes by 1.7% on average. Its competing phases and elements may have used any of our builds. Put on one zero, their energies agreed within 0.13 meV per atom in nine of ten, but about one magnetic run in fifty ended in another state."}, "notes": ["The values with spin–orbit coupling rest on a further run, with no atom moved. All the others leave it out. In our tests on six compounds, our DFT code and VASP differed by 0.01 eV per atom on average in the coupling's effect on the formation energy.", "The hull is built from a list of measured and predicted phases of these elements, in the same method. Most of those were relaxed by a learned potential and then loosely by DFT, which in a few left the potential's cell as it was.", "In our tests the cohesive energies of 22 transition metals missed by 0.4 eV per atom on average, and a compound carries its elements' errors in proportion.", "Without spin–orbit coupling, which lowers free atoms of Tl, Pb, Bi and Po, the cohesive energy is too high.", "The formation energy is relative to hcp Tl, bcc Nb and orthorhombic S₈.", "The gap in r²SCAN+rVV10 is typically 20 to 30% too narrow, by our tests.", "With spin–orbit coupling a gap in r²SCAN+rVV10 is usually too narrow, so it needn't be nearer the real one than the gap without."], "caution": "Some of these results are doubtful; see the notes after them.", "values": {"formation_energy_eV_per_atom": -0.772, "energy_above_hull_meV_per_atom": 0, "cohesive_energy_eV_per_atom": 4.04, "band_gap_eV": 2.6, "gap_is_direct": true, "least_direct_gap_eV": 2.6, "density_g_per_cm3": 6.22, "volume_Å3_per_atom": 27.84, "magnetic_order": "none", "formation_energy_with_spin_orbit_eV_per_atom": -0.714, "band_gap_with_spin_orbit_eV": 2.17, "least_direct_gap_with_spin_orbit_eV": 2.46, "dimensions_of_bonding": 3, "is_polar": false, "nearest_neighbours_Å": {"Nb–S": 2.28, "Tl–S": 3.12}, "neighbours": {"Tl": "4 S at 3.12 Å [TlS₄, with angles of 73 and 130°]", "Nb": "4 S at 2.28 Å [NbS₄ tetrahedron]", "S": "1 Nb at 2.28 Å and 3 Tl at 3.12 Å"}, "shortest_distances_of_other_pairs_Å": {"Tl–Tl": 3.82, "Tl–Nb": 3.82}, "lowest_mixture_of_other_formulas": [{"formula": "Tl2S", "space_group": "P3", "share_of_atoms": 0.364, "formation_energy_eV_per_atom": -0.418, "structure_is_from": "the Materials Project"}, {"formula": "Tl2Nb3S6", "space_group": "R32", "share_of_atoms": 0.324, "formation_energy_eV_per_atom": -1.159, "structure_is_by_analogy": true}, {"formula": "Tl4Nb2S11", "space_group": "P-1", "share_of_atoms": 0.312, "formation_energy_eV_per_atom": -0.66, "structure_is_from": "the Materials Project"}], "energy_above_that_mixture_meV_per_atom": -38}, "measured": ["Measured: band gap 2.58 eV.", "Measured: optical gap 2.5 eV (optical transmittance edge)."], "structure": {"cell": {"a": 7.638}, "sites": [["Tl", "6b", 0, 0.5, 0.5], ["Nb", "2a", 0, 0, 0], ["S", "8c", 0.1726, 0.1726, 0.1726]], "relaxed_in": "r²SCAN+rVV10", "before_relaxation": {"source": "a calculated one from the Materials Project", "space_group": "I-43m", "cell": {"a": 7.741}, "sites": [["Tl", "6b", 0, 0.5, 0.5], ["Nb", "2a", 0, 0, 0], ["S", "8c", 0.1711, 0.1711, 0.1711]]}}, "notes_on_the_results": {"notes": ["A learned potential took the relaxation's first steps, and DFT finished it. Its relaxation looked for no distortion of lower symmetry, except any that an order of spins or orbitals brings. A separate calculation of its harmonic phonons, in the same method, gave an imaginary mode. That may mean that the crystal would distort at 0 K. These values are for the structure as given.", "Through its 4 S, Tl shares edges with 2 Nb, and corners with 8 Tl (Tl–S–Tl 120°). Through its 4 S, Nb shares edges with 6 Tl.", "Another structure of this formula, one from OQMD in space group P-1, lies 1 meV per atom above the crystal, which counts as a tie, and has nearly the same volume.", "The relaxed crystal is itself among the listed phases, one from the Materials Project, and the Materials Project or the COD lists a sample in its space group.", "No moments survive from a start with parallel spins.", "The band gap is direct, at N."]}, "run_times": {"relaxation_and_ground_state": ["Our DFT code, r²SCAN+rVV10 single point, 2 runs (8 atoms): 4 s (3×3×3 k-mesh) and 16 s (4×4×4 k-mesh, spin-polarised) on 4 vCPUs.", "Our DFT code, r²SCAN+rVV10 relaxation (8 atoms, 4×4×4 k-mesh, 5 steps): 29 s on 4 vCPUs (AMD EPYC 7R43).", "Our DFT code, r²SCAN+rVV10 relaxation (8 atoms, 6×6×6 k-mesh, 2 steps): 9 s on 16 vCPUs (AMD EPYC).", "Our DFT code, r²SCAN+rVV10 single point with band energies (8 atoms, 4×4×4 k-mesh, bands at 32 k-points): 3 s on one H100 GPU.", "Our DFT code, r²SCAN+rVV10 single point with band energies (8 atoms, 4×4×4 k-mesh, bands at 27 k-points): 5 s on 16 vCPUs (AMD EPYC).", "Our DFT code, r²SCAN+rVV10+SOC single point with band energies (8 atoms, 3×3×3 k-mesh, bands at 8 k-points): 8 s on 4 vCPUs (Intel Xeon 6975P-C).", "Our DFT code, r²SCAN+rVV10+SOC single point with band energies (8 atoms, 3×3×3 k-mesh, with a search for the band edges over many further k-points): 6 s on 16 vCPUs (AMD EPYC).", "Together these used 9.1 vCPU-minutes and 3 s of an H100."]}}